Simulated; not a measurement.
{"material": "amorphous La₀.₆Hf₀.₄O₁.₇ on Si₃Ge", "family": "amorphous insulators on silicon, germanium and other cubic channels", "design": {"channel": "Si3Ge", "host": "La", "guest": "Hf", "share": 0.4, "nitrogen": 0}, "what": "band alignment of amorphous La₀.₆Hf₀.₄O₁.₇ and Si₃Ge(001), as the mean of 10 stacks", "method": "A stack is periodic, with two abrupt interfaces on Si₃Ge(001), and has no native oxide, interlayer, hydrogen or fixed charge. The insulator has just enough extra anions to take the electrons of the faces' cut bonds. The channel is an unstrained, ordered cell of eight atoms, and not a random alloy. The insulator was melted and quenched between the faces by the learned potential PET-MAD, with every mass set to 25 u, under restraints that keep the channel whole, its back bonds free of anions, the anions apart and the film unpolarised. Then r²SCAN relaxed it for up to about eight steps at one k-point, with the channel's inner planes held, and lined up the two sides by the potentials at their atoms. The insulator's edges are medians over 6 cells of the glass alone, which PET-MAD quenched and r²SCAN relaxed. They are from PBE0 with 1/ε∞ of exact exchange, in one snapshot of PET-MAD's zero-point and 300 K vibrations. The channel's edges are HSE06's at r²SCAN's lattice, with the valence edge raised as spin–orbit coupling raises r²SCAN's. The code is our DFT code, but for the channel's lattice and spin–orbit shift and the glass's ε∞, which are VASP's. The optical permittivity is from r²SCAN in VASP.", "check_against_measurements": {"summary": "This method failed its check, against internal photoemission from one group on 12 channels and photoemission from seven groups on silicon. Between channels, a change in the insulator's conduction edge over the channel's valence edge was 0.68 eV off (root mean square), where 0.5 was allowed and predicting no change gives 0.70. A change of insulator was 0.69 eV off for electrons, against 0.64, and 0.87 for holes, against 0.92. Without silica, both were about twice as far off as predicting no change. Against internal photoemission, the conduction edges of insulators other than silica lay 0.5 eV too low on silicon, on average, and 0.5 eV too high on germanium. Barriers for holes were 0.7 eV too high on average, and Al₂O₃'s and HfO₂'s on silicon 0.9 to 2.3 eV too high. Nine of the alloy channels weren't compared, SiGe among them. The channel's gap, which the barrier for electrons subtracts, is unchecked, as are the density, the permittivity and the bonds.", "properties": {}}, "caveats": ["The potential feels no long-range field, and it sets where the ions near the interface end up, and so the interface's dipole. Melting eight pairs again in r²SCAN moved their mean barriers by up to 0.7 eV, and the standard errors leave that out.", "A stack has a gap if r²SCAN gives it over 0.3 eV at its one k-point. The others are averaged in, and the mean is unsound if they are the majority.", "By our own rule, a cell is partly crystallised if its cations' strongest Bragg peak is over half a perfect crystal's. Glassy ones have 0.15 to 0.4 of it, and some lie between.", "The hybrid's gaps of these glasses can miss those of real films by about 2 eV either way. Silica's is 9.9 eV against a measured 8.9 (Afanas'ev and Stesmans, 2000)."], "against_photoemission": "This very pair wasn't compared. In the check's AlLaO₃ on Si, the insulator's conduction edge over the channel's valence edge is within 0.1 eV of one group's measured value, and the barrier for holes is 0.36 eV above what follows from that group's gap of the insulator. In the check's LaLuO₃ on Si, the insulator's conduction edge over the channel's valence edge is 0.12 eV below one group's measured value, and the barrier for holes is 0.21 eV above what follows from that group's gap of the insulator. In the check's LaScO₃ on Si, the insulator's conduction edge over the channel's valence edge is 0.18 eV below one group's measured value, and the barrier for holes is within 0.1 eV of what follows from that group's gap of the insulator. This design may miss by another amount.", "percent_of_stacks_with_a_gap": 90.0, "channel_gap_ev": 0.915, "values": {"electron_barrier_ev": 2.049, "hole_barrier_ev": 2.704, "insulator_gap_ev": 5.669, "density_g_cm3": 7.207, "optical_permittivity": 4.134}, "standard_errors_of_sampling": {"electron_barrier_ev": 0.099, "hole_barrier_ev": 0.092, "insulator_gap_ev": 0.035, "density_g_cm3": 0.036, "optical_permittivity": 0.012}, "standard_deviation_between_stacks_ev": 0.273, "with_the_glass_edges_from": {"r2scan": {"electron_barrier_ev": 1.472, "hole_barrier_ev": 1.799}, "hse06": {"electron_barrier_ev": 1.839, "hole_barrier_ev": 2.479}, "dielectric_dependent_pbe0_at_rest": {"electron_barrier_ev": 2.17, "hole_barrier_ev": 2.828}}, "partly_crystallised_but_counted_with_the_rest": {"stacks": "0 of 10", "cells_of_the_glass": "1 of 6"}, "definitions": "The barrier for holes is the channel's valence edge less the insulator's, and that for electrons is the insulator's conduction edge less the channel's. By our own rule, the glass's valence edge passes over one filled level for every 20 anions, which in oxides usually puts it 0.2 to 0.7 eV under the highest, and with nitrogen can put it further. Its conduction edge passes over up to as many empty levels that are spread over fewer than ten atoms.", "run_times": ["r²SCAN and HSE06 on the channel's crystal in our DFT code (8 atoms): 120 s on 16 vCPUs (Intel Xeon).", "melt, quench and vibrations of the glass with PET-MAD, 6 runs (100 atoms): 1,805 to 3,463 s each on 4 vCPUs (AMD EPYC).", "r²SCAN relaxation of the glass in our DFT code, 6 runs (100 atoms): 272 to 474 s each on 16 vCPUs (AMD EPYC, Intel Xeon).", "levels of the glass in our DFT code, once with HSE06 and twice with dielectric-dependent PBE0, 6 runs (100 atoms): 453 to 999 s each on 16 vCPUs (AMD EPYC, Intel Xeon).", "melt and quench of the insulator on the channel with PET-MAD, 10 runs (212 atoms): 571 to 1,368 s each on 16 vCPUs (AMD EPYC, Intel Xeon).", "r²SCAN relaxation of the stack in our DFT code, 10 runs (212 atoms): 209 to 742 s each on 16 vCPUs (AMD EPYC, Intel Xeon)."]}